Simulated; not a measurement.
{"formula": "Sc2NiAg", "space_group": "P4/mmm", "property": "electric field gradients and quadrupole couplings", "method": {"name": "r²SCAN", "program": "our DFT code", "known_error": "In our tests on 74 crystals, 83 quadrupole couplings of various elements lay typically 10% from the measured ones, and within 25% four times in five, though small ones can be far off."}, "notes": ["The gradients are for atoms at rest. Vzz is the tensor's principal value of largest size. A coupling is the size of eQVzz/h, for the isotope's tabulated quadrupole moment Q (Stone, IAEA, INDC(NDS)-0833, 2021).", "The gradient at Ni is less sure than the known error says. In our repeats of gradients over 0.3 × 10²¹ V/m² that passed our other checks, our DFT code's and VASP's sizes differed by over a quarter at 17 of 48 sites of Ni and 12 of 44 of Ir, against 4% of all others."], "caution": "Some of these results are doubtful; see the notes after them.", "values": {"sites": {"Sc": {"Vzz_1e21_V_per_m2": -0.02}, "Ni": {"Vzz_1e21_V_per_m2": 0.55, "asymmetry": 0.0, "isotope": "61Ni", "quadrupole_coupling_size_MHz": 2.16, "highest_NQR_line_MHz": 1.08}, "Ag": {"Vzz_1e21_V_per_m2": -2.09, "asymmetry": 0.0}}}, "structure": {"cell": {"a": 3.207, "c": 6.895}, "sites": [["Sc", "2g", 0, 0, 0.2221], ["Ni", "1c", 0.5, 0.5, 0], ["Ag", "1d", 0.5, 0.5, 0.5]], "relaxed_in": "r²SCAN", "starting_structure": "a calculated one from the Alexandria database"}, "ground_state": {"method": "r²SCAN", "program": "our DFT code", "energy_above_hull_meV_per_atom": 2, "magnetic_order": "none"}, "notes_on_the_results": {"notes": ["At Sc, a coarser mesh of k-points changes the gradient by 42%.", "At Ni and Ag, a coarser mesh of k-points may change the gradient by up to a quarter, or by 0.04 × 10²¹ V/m² where it is small.", "At Sc the asymmetry comes out as 0.00, with Vzz along c (towards a neighbouring Sc), and 45Sc's coupling and highest NQR line as 0.1 and 0.021 MHz. Only Vzz is given as a value, and it shows only that the gradient is near zero, since in a metal so small a one may be mostly the k-mesh's noise."]}, "run_times": {"this_property": ["Our DFT code, r²SCAN single point with electric field gradients (4 atoms, 13,750 k-points): 19 s on 16 vCPUs (AMD EPYC).", "Our DFT code, r²SCAN single point with electric field gradients (4 atoms, 5,408 k-points): 31 s on 4 vCPUs (AMD EPYC).", "Together these used 7.1 vCPU-minutes."]}}